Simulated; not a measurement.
{"formula": "LaNiCuIn2", "space_group": "P4/nmm", "property": "Bader charges", "method": {"name": "r²SCAN, with Bader's analysis of the density", "program": "our DFT code", "known_error": "In our tests on over 100 crystals, our DFT code's and VASP's mean charges of an element differed by 0.01 e in the median, and by about 0.3 e at most, in perchlorates, where our DFT code's match a calculation with all the electrons."}, "notes": ["Sites are numbered by element in the order of the structure's list, and are given only where an element's atoms differ by 0.05 e or more.", "A Bader charge is not an oxidation state: in a salt it's usually smaller, and in an alloy it also counts how the atoms share the space.", "Our own script averages the atoms' charges, and gives any maximum of the density on a bond between two like atoms of a non-metal or metalloid to those atoms.", "Electrons between the atoms, as in an electride, count as an atom's unless the density has a maximum there."], "values": {"mean_charges_e": {"La": 1.53, "Ni": -0.71, "Cu": -0.49, "In": -0.16}, "charges_of_unlike_sites_e": {"In1": -0.07, "In2": -0.25}, "mean_basin_volumes_Å3": {"La": 23.4, "Ni": 18.4, "Cu": 17.8, "In": 22.8}}, "structure": {"origin_choice": 2, "cell": {"a": 4.575, "c": 10.049}, "sites": [["La", "2c", 0.25, 0.25, 0.24], ["Ni", "2c", 0.25, 0.25, 0.6232], ["Cu", "2a", 0.75, 0.25, 0], ["In", "2b", 0.75, 0.25, 0.5], ["In", "2c", 0.25, 0.25, 0.8712]], "relaxed_in": "r²SCAN", "starting_structure": "a calculated one from the Open Quantum Materials Database"}, "ground_state": {"method": "r²SCAN", "program": "our DFT code", "energy_above_hull_meV_per_atom": 58, "magnetic_order": "none"}, "run_times": {"this_property": ["Our DFT code, r²SCAN single point with Bader charges (10 atoms, 432 k-points): 50 s on 4 vCPUs (Intel Xeon)."]}}